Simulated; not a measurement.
{"material": "amorphous Hf₀.₇Be₀.₃O₁.₇ on 4H-SiC", "family": "amorphous insulators on GaN and silicon carbide", "design": {"channel": "4H-SiC", "host": "Hf", "guest": "Be", "share": 0.3, "nitrogen": 0}, "what": "one periodic stack of amorphous Hf₀.₇Be₀.₃O₁.₇ and 4H-SiC(0001), with two interfaces", "formula": "Be11Hf26C120H24O75Si120", "method": "Quenched from the melt with the learned potential PET-MAD, and partly relaxed in r²SCAN with the channel's inner planes held. The barriers use this stack's line-up, HSE06 edges for the channel, and dielectric-dependent PBE0 edges for the vibrating glass. The channel is two mirrored halves, whose backs are capped with hydrogen and face each other across a gap.", "check_against_measurements": {"summary": "Barriers for holes were compared with 18 photoemission values from three groups, mostly of simple oxides on GaN. A change of insulator within one group's values was 0.63 eV off, against 1.03 eV for predicting no change, but among the metal oxides alone it was hardly better than predicting no change. Barriers for electrons failed the same check (1.6 eV off, no better than no change), and oxynitrides, the interface's own dipole and the other properties are unchecked.", "properties": {"barrier for holes": {"bar": "missed, with an error in a change of 0.63 eV, where 0.5 was allowed and predicting no change gives 1.03", "least_change_taken_as_resolved": "0.65 eV"}}, "failed": {"barrier for electrons": "an error in a change of 1.63 eV, against a bar of 0.50 and 1.60 for predicting no change"}}, "known_limit": "Against 12 measured cases on GaN and SiC, ten of this method's conduction edges were within about 0.8 eV, as often high as low. MgO's was about 3 eV too low, and that of an oxide of Al and Ti 1.5 eV too high. So a change in the barrier for electrons between insulators was no better than predicting none.", "caveats": ["By our own rule, a cell is partly crystallised if its cations' strongest Bragg peak is over half a perfect crystal's. Glassy ones have 0.15 to 0.4 of it, and some lie between.", "The hybrid's gaps of these glasses can miss those of real films by about 2 eV either way. Silica's is 9.9 eV against a measured 8.9 (Afanas'ev and Stesmans, 2000), and MgO's barriers on GaN are 2.3 eV for holes and 0.1 for electrons, against a measured 1.2 and 2.8 (Supardan and colleagues, 2019)."], "against_photoemission": "This very pair wasn't compared. In the check's HfO₂ on 4H-SiC, the insulator's conduction edge over the channel's valence edge is 0.23 eV above one group's measured value, and the barrier for holes is 0.57 eV above one group's measured value. This design may miss by another amount.", "quench_ps": 14.1, "partly_crystallised": false, "strongest_bragg_peak_of_the_cations": 0.224, "barriers_ev": {"electrons": 1.058, "holes": 2.245}, "r2scan_gap_at_one_k_point_ev": 2.452, "largest_force_left_ev_angstrom": 0.104, "structure_from_learned_potential": {"lattice_angstrom": [[9.228, 5.328, 0.0], [-9.228, 5.328, 0.0], [0.0, 0.0, 44.056]], "sites_fractional": [["Si", 0.0032, 0.5052, 0.6232], ["Si", 0.1686, 0.8398, 0.6194], ["Si", 0.003, 0.0033, 0.6214], ["Si", 0.1627, 0.3313, 0.6226], ["Si", 0.3344, 0.6699, 0.6228], ["Si", 0.3305, 0.172, 0.619], ["Si", 0.5007, 0.504, 0.6236], ["Si", 0.6645, 0.8365, 0.6232], ["Si", 0.4954, 0.0077, 0.6225], ["Si", 0.6628, 0.3411, 0.6215], ["Si", 0.8368, 0.6772, 0.6219], ["Si", 0.8329, 0.1752, 0.6228], ["C", 0.1686, 0.6708, 0.6081], ["C", 0.3338, 0.0056, 0.6062], ["C", 0.1638, 0.1688, 0.6059], ["C", 0.3327, 0.5014, 0.6091], ["C", 0.5, 0.8403, 0.6092], ["C", 0.4984, 0.3393, 0.6071], ["C", 0.6666, 0.6704, 0.6083], ["C", 0.8334, 0.0049, 0.6097], ["C", 0.6647, 0.1723, 0.6083], ["C", 0.8349, 0.5067, 0.6093], ["C", 0.0004, 0.8371, 0.6064], ["C", 0.9998, 0.3379, 0.6081], ["Si", 0.167, 0.6667, 0.565], ["Si", 0.3338, 0.0008, 0.564], ["Si", 0.1658, 0.1669, 0.5641], ["Si", 0.3333, 0.4999, 0.5656], ["Si", 0.5001, 0.8347, 0.5655], ["Si", 0.4998, 0.3349, 0.5646], ["Si", 0.6664, 0.667, 0.5652], ["Si", 0.8333, 0.0009, 0.5657], ["Si", 0.6661, 0.1674, 0.5652], ["Si", 0.8338, 0.5013, 0.5654], ["Si", 0.9996, 0.8338, 0.5642], ["Si", 0.0, 0.334, 0.5652], ["C", 0.1667, 0.5, 0.5507], ["C", 0.3333, 0.8333, 0.5507], ["C", 0.1667, 1.0, 0.5507], ["C", 0.3333, 0.3333, 0.5507], ["C", 0.5, 0.6667, 0.5507], ["C", 0.5, 0.1667, 0.5507], ["C", 0.6667, 0.5, 0.5507], ["C", 0.8333, 0.8333, 0.5507], ["C", 0.6667, 1.0, 0.5507], ["C", 0.8333, 0.3333, 0.5507], ["C", 0.0, 0.6667, 0.5507], ["C", 0.0, 0.1667, 0.5507], ["Si", 0.1667, 0.5, 0.5077], ["Si", 0.3333, 0.8333, 0.5077], ["Si", 0.1667, 1.0, 0.5077], ["Si", 0.3333, 0.3333, 0.5077], ["Si", 0.5, 0.6667, 0.5077], ["Si", 0.5, 0.1667, 0.5077], ["Si", 0.6667, 0.5, 0.5077], ["Si", 0.8333, 0.8333, 0.5077], ["Si", 0.6667, 1.0, 0.5077], ["Si", 0.8333, 0.3333, 0.5077], ["Si", 0.0, 0.6667, 0.5077], ["Si", 0.0, 0.1667, 0.5077], ["C", 0.1667, 0.6667, 0.4934], ["C", 0.3333, 0.0, 0.4934], ["C", 0.1667, 0.1667, 0.4934], ["C", 0.3333, 0.5, 0.4934], ["C", 0.5, 0.8333, 0.4934], ["C", 0.5, 0.3333, 0.4934], ["C", 0.6667, 0.6667, 0.4934], ["C", 0.8333, 0.0, 0.4934], ["C", 0.6667, 0.1667, 0.4934], ["C", 0.8333, 0.5, 0.4934], ["C", 0.0, 0.8333, 0.4934], ["C", 0.0, 0.3333, 0.4934], ["Si", 0.1667, 0.6667, 0.4506], ["Si", 0.3333, 0.0, 0.4506], ["Si", 0.1667, 0.1667, 0.4506], ["Si", 0.3333, 0.5, 0.4506], ["Si", 0.5, 0.8333, 0.4506], ["Si", 0.5, 0.3333, 0.4506], ["Si", 0.6667, 0.6667, 0.4506], ["Si", 0.8333, 0.0, 0.4506], ["Si", 0.6667, 0.1667, 0.4506], ["Si", 0.8333, 0.5, 0.4506], ["Si", 0.0, 0.8333, 0.4506], ["Si", 0.0, 0.3333, 0.4506], ["C", 1.0, 0.5, 0.4364], ["C", 0.1667, 0.8333, 0.4364], ["C", 0.0, 0.0, 0.4364], ["C", 0.1667, 0.3333, 0.4364], ["C", 0.3333, 0.6667, 0.4364], ["C", 0.3333, 0.1667, 0.4364], ["C", 0.5, 0.5, 0.4364], ["C", 0.6667, 0.8333, 0.4364], ["C", 0.5, 1.0, 0.4364], ["C", 0.6667, 0.3333, 0.4364], ["C", 0.8333, 0.6667, 0.4364], ["C", 0.8333, 0.1667, 0.4364], ["Si", 1.0, 0.5, 0.3934], ["Si", 0.1667, 0.8333, 0.3934], ["Si", 0.0, 0.0, 0.3934], ["Si", 0.1667, 0.3333, 0.3934], ["Si", 0.3333, 0.6667, 0.3934], ["Si", 0.3333, 0.1667, 0.3934], ["Si", 0.5, 0.5, 0.3934], ["Si", 0.6667, 0.8333, 0.3934], ["Si", 0.5, 1.0, 0.3934], ["Si", 0.6667, 0.3333, 0.3934], ["Si", 0.8333, 0.6667, 0.3934], ["Si", 0.8333, 0.1667, 0.3934], ["C", 0.1667, 0.6667, 0.3791], ["C", 0.3333, 0.0, 0.3791], ["C", 0.1667, 0.1667, 0.3791], ["C", 0.3333, 0.5, 0.3791], ["C", 0.5, 0.8333, 0.3791], ["C", 0.5, 0.3333, 0.3791], ["C", 0.6667, 0.6667, 0.3791], ["C", 0.8333, 0.0, 0.3791], ["C", 0.6667, 0.1667, 0.3791], ["C", 0.8333, 0.5, 0.3791], ["C", 0.0, 0.8333, 0.3791], ["C", 0.0, 0.3333, 0.3791], ["H", 0.1667, 0.6667, 0.3548], ["H", 0.3333, 0.0, 0.3548], ["H", 0.1667, 0.1667, 0.3548], ["H", 0.3333, 0.5, 0.3548], ["H", 0.5, 0.8333, 0.3548], ["H", 0.5, 0.3333, 0.3548], ["H", 0.6667, 0.6667, 0.3548], ["H", 0.8333, 0.0, 0.3548], ["H", 0.6667, 0.1667, 0.3548], ["H", 0.8333, 0.5, 0.3548], ["H", 0.0, 0.8333, 0.3548], ["H", 0.0, 0.3333, 0.3548], ["Si", 0.9969, 0.4992, 0.9995], ["Si", 0.1638, 0.8312, 0.9995], ["Si", 0.9987, 0.9964, 0.9991], ["Si", 0.1644, 0.335, 0.9987], ["Si", 0.3343, 0.6651, 0.0011], ["Si", 0.3355, 0.1658, 0.9963], ["Si", 0.4947, 0.4997, 0.0005], ["Si", 0.6642, 0.8337, 0.0002], ["Si", 0.5005, 0.0035, 0.9979], ["Si", 0.6647, 0.3377, 0.9995], ["Si", 0.8307, 0.6679, 0.0018], ["Si", 0.8354, 0.1689, 0.0006], ["C", 0.1656, 0.6653, 0.0135], ["C", 0.3327, 1.0, 0.0128], ["C", 0.1667, 0.166, 0.0115], ["C", 0.3304, 0.4977, 0.0153], ["C", 0.4997, 0.8367, 0.0137], ["C", 0.4972, 0.3333, 0.0136], ["C", 0.6625, 0.6666, 0.0145], ["C", 0.8329, 0.9997, 0.0138], ["C", 0.6671, 0.17, 0.013], ["C", 0.8315, 0.5008, 0.0144], ["C", 0.9986, 0.8333, 0.0149], ["C", 0.9995, 0.3342, 0.0145], ["Si", 0.1664, 0.6663, 0.0568], ["Si", 0.3334, 0.0003, 0.0562], ["Si", 0.1672, 0.1666, 0.0559], ["Si", 0.3326, 0.4991, 0.0575], ["Si", 0.4999, 0.8344, 0.0569], ["Si", 0.4991, 0.3329, 0.0567], ["Si", 0.6656, 0.6666, 0.0574], ["Si", 0.8334, 0.9999, 0.057], ["Si", 0.6665, 0.1674, 0.0566], ["Si", 0.8329, 0.4998, 0.0572], ["Si", 0.0001, 0.8338, 0.0574], ["Si", 0.0002, 0.3337, 0.0571], ["C", 0.1667, 0.5, 0.0713], ["C", 0.3333, 0.8333, 0.0713], ["C", 0.1667, 1.0, 0.0713], ["C", 0.3333, 0.3333, 0.0713], ["C", 0.5, 0.6667, 0.0713], ["C", 0.5, 0.1667, 0.0713], ["C", 0.6667, 0.5, 0.0713], ["C", 0.8333, 0.8333, 0.0713], ["C", 0.6667, 1.0, 0.0713], ["C", 0.8333, 0.3333, 0.0713], ["C", 0.0, 0.6667, 0.0713], ["C", 0.0, 0.1667, 0.0713], ["Si", 0.1667, 0.5, 0.1143], ["Si", 0.3333, 0.8333, 0.1143], ["Si", 0.1667, 1.0, 0.1143], ["Si", 0.3333, 0.3333, 0.1143], ["Si", 0.5, 0.6667, 0.1143], ["Si", 0.5, 0.1667, 0.1143], ["Si", 0.6667, 0.5, 0.1143], ["Si", 0.8333, 0.8333, 0.1143], ["Si", 0.6667, 1.0, 0.1143], ["Si", 0.8333, 0.3333, 0.1143], ["Si", 0.0, 0.6667, 0.1143], ["Si", 0.0, 0.1667, 0.1143], ["C", 0.1667, 0.6667, 0.1286], ["C", 0.3333, 0.0, 0.1286], ["C", 0.1667, 0.1667, 0.1286], ["C", 0.3333, 0.5, 0.1286], ["C", 0.5, 0.8333, 0.1286], ["C", 0.5, 0.3333, 0.1286], ["C", 0.6667, 0.6667, 0.1286], ["C", 0.8333, 0.0, 0.1286], ["C", 0.6667, 0.1667, 0.1286], ["C", 0.8333, 0.5, 0.1286], ["C", 0.0, 0.8333, 0.1286], ["C", 0.0, 0.3333, 0.1286], ["Si", 0.1667, 0.6667, 0.1715], ["Si", 0.3333, 0.0, 0.1715], ["Si", 0.1667, 0.1667, 0.1715], ["Si", 0.3333, 0.5, 0.1715], ["Si", 0.5, 0.8333, 0.1715], ["Si", 0.5, 0.3333, 0.1715], ["Si", 0.6667, 0.6667, 0.1715], ["Si", 0.8333, 0.0, 0.1715], ["Si", 0.6667, 0.1667, 0.1715], ["Si", 0.8333, 0.5, 0.1715], ["Si", 0.0, 0.8333, 0.1715], ["Si", 0.0, 0.3333, 0.1715], ["C", 1.0, 0.5, 0.1856], ["C", 0.1667, 0.8333, 0.1856], ["C", 0.0, 0.0, 0.1856], ["C", 0.1667, 0.3333, 0.1856], ["C", 0.3333, 0.6667, 0.1856], ["C", 0.3333, 0.1667, 0.1856], ["C", 0.5, 0.5, 0.1856], ["C", 0.6667, 0.8333, 0.1856], ["C", 0.5, 1.0, 0.1856], ["C", 0.6667, 0.3333, 0.1856], ["C", 0.8333, 0.6667, 0.1856], ["C", 0.8333, 0.1667, 0.1856], ["Si", 1.0, 0.5, 0.2286], ["Si", 0.1667, 0.8333, 0.2286], ["Si", 0.0, 0.0, 0.2286], ["Si", 0.1667, 0.3333, 0.2286], ["Si", 0.3333, 0.6667, 0.2286], ["Si", 0.3333, 0.1667, 0.2286], ["Si", 0.5, 0.5, 0.2286], ["Si", 0.6667, 0.8333, 0.2286], ["Si", 0.5, 1.0, 0.2286], ["Si", 0.6667, 0.3333, 0.2286], ["Si", 0.8333, 0.6667, 0.2286], ["Si", 0.8333, 0.1667, 0.2286], ["C", 0.1667, 0.6667, 0.2429], ["C", 0.3333, 0.0, 0.2429], ["C", 0.1667, 0.1667, 0.2429], ["C", 0.3333, 0.5, 0.2429], ["C", 0.5, 0.8333, 0.2429], ["C", 0.5, 0.3333, 0.2429], ["C", 0.6667, 0.6667, 0.2429], ["C", 0.8333, 0.0, 0.2429], ["C", 0.6667, 0.1667, 0.2429], ["C", 0.8333, 0.5, 0.2429], ["C", 0.0, 0.8333, 0.2429], ["C", 0.0, 0.3333, 0.2429], ["H", 0.1667, 0.6667, 0.2672], ["H", 0.3333, 0.0, 0.2672], ["H", 0.1667, 0.1667, 0.2672], ["H", 0.3333, 0.5, 0.2672], ["H", 0.5, 0.8333, 0.2672], ["H", 0.5, 0.3333, 0.2672], ["H", 0.6667, 0.6667, 0.2672], ["H", 0.8333, 0.0, 0.2672], ["H", 0.6667, 0.1667, 0.2672], ["H", 0.8333, 0.5, 0.2672], ["H", 0.0, 0.8333, 0.2672], ["H", 0.0, 0.3333, 0.2672], ["O", 0.0428, 0.8631, 0.8184], ["Hf", 0.5114, 0.1642, 0.9309], ["O", 0.7253, 0.2548, 0.9128], ["O", 0.1567, 0.3466, 0.7731], ["O", 0.7478, 0.9701, 0.8502], ["Hf", 0.7346, 0.2972, 0.8159], ["O", 0.4262, 0.4422, 0.717], ["O", 0.1426, 0.821, 0.9632], ["O", 0.6615, 0.0537, 0.7168], ["Hf", 0.4475, 0.7689, 0.7727], ["O", 0.6438, 0.9347, 0.9088], ["O", 0.4938, 0.2152, 0.7116], ["Hf", 0.289, 0.0226, 0.6885], ["O", 0.5203, 0.9849, 0.7643], ["Be", 0.3548, 0.6507, 0.838], ["O", 0.7476, 0.698, 0.8573], ["O", 0.2687, 0.6571, 0.8647], ["Be", 0.4658, 0.9611, 0.8269], ["Be", 0.312, 0.4826, 0.9488], ["O", 0.6794, 0.6799, 0.7061], ["O", 0.4721, 0.7727, 0.7258], ["O", 0.6518, 0.5077, 0.7462], ["Hf", 0.7687, 0.746, 0.7549], ["O", 0.9458, 0.7413, 0.7594], ["Be", 0.7427, 0.7553, 0.6759], ["O", 0.678, 0.8737, 0.7803], ["O", 0.4586, 0.5748, 0.7736], ["Hf", 0.0504, 0.5001, 0.8546], ["O", 0.3517, 0.9396, 0.7223], ["O", 0.4716, 0.5939, 0.8379], ["O", 0.4718, 0.0465, 0.8915], ["O", 0.1509, 0.9062, 0.9021], ["Hf", 0.2789, 0.8652, 0.88], ["O", 0.0887, 0.859, 0.7057], ["Hf", 0.5485, 0.465, 0.8631], ["O", 0.0252, 0.9997, 0.6589], ["O", 0.1705, 0.3552, 0.9618], ["Hf", 0.6633, 0.7963, 0.8268], ["O", 0.8706, 0.9569, 0.7406], ["O", 0.5851, 0.2533, 0.7846], ["O", 0.1675, 0.8575, 0.6562], ["Hf", 0.0015, 0.4287, 0.7013], ["O", 0.8206, 0.1915, 0.6599], ["Be", 0.2451, 0.596, 0.9014], ["O", 0.3377, 0.5337, 0.9148], ["Hf", 0.8929, 0.6743, 0.8286], ["O", 0.6553, 0.3484, 0.9615], ["Hf", 0.4323, 0.1357, 0.758], ["Hf", 0.8305, 0.0005, 0.9334], ["Hf", 0.9253, 0.3386, 0.9298], ["O", 0.198, 0.4987, 0.8192], ["O", 0.4876, 0.5044, 0.9624], ["O", 0.9059, 0.1655, 0.9043], ["Hf", 0.7926, 0.0784, 0.7525], ["O", 0.3293, 0.7665, 0.9132], ["O", 0.983, 0.9759, 0.9614], ["Be", 0.0189, 0.8417, 0.6725], ["O", 0.6634, 0.8385, 0.9623], ["O", 0.8629, 0.3009, 0.8532], ["Hf", 0.1342, 0.7902, 0.7454], ["O", 0.8805, 0.882, 0.9076], ["O", 0.2325, 0.6929, 0.7732], ["O", 0.6602, 0.8198, 0.6603], ["O", 0.513, 0.0201, 0.9607], ["O", 0.3511, 0.6496, 0.9648], ["Hf", 0.71, 0.104, 0.8769], ["Hf", 0.6204, 0.4511, 0.7018], ["O", 0.147, 0.298, 0.6589], ["O", 0.3823, 0.3251, 0.8371], ["O", 0.9778, 0.2516, 0.725], ["O", 0.0142, 0.5092, 0.66], ["O", 0.8544, 0.7146, 0.66], ["O", 0.5383, 0.3604, 0.9033], ["O", 0.7479, 0.6968, 0.8001], ["Be", 0.4896, 0.46, 0.7528], ["O", 0.9781, 0.4841, 0.9628], ["Be", 0.1566, 0.1642, 0.6704], ["O", 0.0281, 0.6672, 0.8605], ["Be", 0.4993, 0.9365, 0.7277], ["O", 0.8613, 0.262, 0.7813], ["O", 0.9434, 0.5116, 0.8097], ["Hf", 0.3309, 0.4145, 0.8042], ["O", 0.6914, 0.4404, 0.8389], ["Hf", 0.4373, 0.6223, 0.6934], ["O", 0.3464, 0.6683, 0.6596], ["O", 0.3632, 0.297, 0.765], ["Be", 0.7756, 0.731, 0.8929], ["Hf", 0.6628, 0.1874, 0.6848], ["O", 0.3133, 0.1714, 0.6558], ["O", 0.6043, 0.1026, 0.8351], ["Hf", 0.999, 0.8124, 0.9329], ["Hf", 0.6584, 0.5185, 0.9348], ["O", 0.3135, 0.9332, 0.834], ["O", 0.85, 0.1699, 0.963], ["O", 0.6457, 0.3451, 0.6585], ["O", 0.7861, 0.3806, 0.706], ["O", 0.463, 0.8079, 0.82], ["O", 0.3589, 0.1666, 0.9593], ["O", 0.1973, 0.1466, 0.7054], ["O", 0.481, 0.0292, 0.6604], ["O", 0.6105, 0.6479, 0.9069], ["Hf", 0.0576, 0.4681, 0.7781], ["Hf", 0.2031, 0.3062, 0.7302], ["O", 0.5129, 0.5117, 0.6614], ["O", 0.8211, 0.6673, 0.9647], ["O", 0.0343, 0.5552, 0.7374], ["O", 0.2456, 0.9713, 0.7753], ["Hf", 0.4932, 0.7412, 0.9287], ["Be", 0.2004, 0.93, 0.8109], ["O", 0.8405, 0.6298, 0.9096], ["O", 0.223, 0.4866, 0.7091], ["O", 0.0713, 0.4786, 0.8998]]}, "structure_after_r2scan": {"lattice_angstrom": [[9.228, 5.328, 0.0], [-9.228, 5.328, 0.0], [0.0, 0.0, 44.056]], "sites_fractional": [["Si", 0.0035, 0.5025, 0.6232], ["Si", 0.1684, 0.8363, 0.6193], ["Si", 0.003, 0.0001, 0.6217], ["Si", 0.1628, 0.328, 0.623], ["Si", 0.3343, 0.6668, 0.6232], ["Si", 0.331, 0.1687, 0.6193], ["Si", 0.5009, 0.5007, 0.6233], ["Si", 0.6651, 0.8331, 0.6236], ["Si", 0.4953, 0.0037, 0.6224], ["Si", 0.6634, 0.3379, 0.6219], ["Si", 0.8371, 0.674, 0.6218], ["Si", 0.8341, 0.1723, 0.6231], ["C", 0.1688, 0.6681, 0.6081], ["C", 0.3337, 0.0028, 0.6063], ["C", 0.1644, 0.1665, 0.6062], ["C", 0.3323, 0.4985, 0.6093], ["C", 0.5001, 0.8369, 0.6094], ["C", 0.499, 0.3362, 0.6073], ["C", 0.667, 0.6679, 0.6083], ["C", 0.8335, 0.0022, 0.61], ["C", 0.6654, 0.1695, 0.6087], ["C", 0.8348, 0.5038, 0.6095], ["C", 0.0005, 0.8346, 0.6063], ["C", 0.0003, 0.3352, 0.6083], ["Si", 0.1671, 0.6662, 0.5651], ["Si", 0.3337, 0.0004, 0.5641], ["Si", 0.1658, 0.1665, 0.5643], ["Si", 0.333, 0.4992, 0.5657], ["Si", 0.5001, 0.8341, 0.5656], ["Si", 0.4998, 0.3342, 0.5646], ["Si", 0.6665, 0.6666, 0.5652], ["Si", 0.8334, 0.0004, 0.5657], ["Si", 0.6663, 0.1669, 0.5653], ["Si", 0.8337, 0.5007, 0.5655], ["Si", 0.9997, 0.8335, 0.5642], ["Si", 0.0002, 0.3335, 0.5653], ["C", 0.1667, 0.5, 0.5507], ["C", 0.3333, 0.8333, 0.5507], ["C", 0.1667, 1.0, 0.5507], ["C", 0.3333, 0.3333, 0.5507], ["C", 0.5, 0.6667, 0.5507], ["C", 0.5, 0.1667, 0.5507], ["C", 0.6667, 0.5, 0.5507], ["C", 0.8333, 0.8333, 0.5507], ["C", 0.6667, 1.0, 0.5507], ["C", 0.8333, 0.3333, 0.5507], ["C", 0.0, 0.6667, 0.5507], ["C", 0.0, 0.1667, 0.5507], ["Si", 0.1667, 0.5, 0.5077], ["Si", 0.3333, 0.8333, 0.5077], ["Si", 0.1667, 1.0, 0.5077], ["Si", 0.3333, 0.3333, 0.5077], ["Si", 0.5, 0.6667, 0.5077], ["Si", 0.5, 0.1667, 0.5077], ["Si", 0.6667, 0.5, 0.5077], ["Si", 0.8333, 0.8333, 0.5077], ["Si", 0.6667, 1.0, 0.5077], ["Si", 0.8333, 0.3333, 0.5077], ["Si", 0.0, 0.6667, 0.5077], ["Si", 0.0, 0.1667, 0.5077], ["C", 0.1667, 0.6667, 0.4934], ["C", 0.3333, 0.0, 0.4934], ["C", 0.1667, 0.1667, 0.4934], ["C", 0.3333, 0.5, 0.4934], ["C", 0.5, 0.8333, 0.4934], ["C", 0.5, 0.3333, 0.4934], ["C", 0.6667, 0.6667, 0.4934], ["C", 0.8333, 0.0, 0.4934], ["C", 0.6667, 0.1667, 0.4934], ["C", 0.8333, 0.5, 0.4934], ["C", 0.0, 0.8333, 0.4934], ["C", 0.0, 0.3333, 0.4934], ["Si", 0.1667, 0.6667, 0.4506], ["Si", 0.3333, 0.0, 0.4506], ["Si", 0.1667, 0.1667, 0.4506], ["Si", 0.3333, 0.5, 0.4506], ["Si", 0.5, 0.8333, 0.4506], ["Si", 0.5, 0.3333, 0.4506], ["Si", 0.6667, 0.6667, 0.4506], ["Si", 0.8333, 0.0, 0.4506], ["Si", 0.6667, 0.1667, 0.4506], ["Si", 0.8333, 0.5, 0.4506], ["Si", 0.0, 0.8333, 0.4506], ["Si", 0.0, 0.3333, 0.4506], ["C", 1.0, 0.5, 0.4364], ["C", 0.1667, 0.8333, 0.4364], ["C", 0.0, 0.0, 0.4364], ["C", 0.1667, 0.3333, 0.4364], ["C", 0.3333, 0.6667, 0.4364], ["C", 0.3333, 0.1667, 0.4364], ["C", 0.5, 0.5, 0.4364], ["C", 0.6667, 0.8333, 0.4364], ["C", 0.5, 1.0, 0.4364], ["C", 0.6667, 0.3333, 0.4364], ["C", 0.8333, 0.6667, 0.4364], ["C", 0.8333, 0.1667, 0.4364], ["Si", 1.0, 0.5, 0.3934], ["Si", 0.1667, 0.8333, 0.3934], ["Si", 0.0, 0.0, 0.3934], ["Si", 0.1667, 0.3333, 0.3934], ["Si", 0.3333, 0.6667, 0.3934], ["Si", 0.3333, 0.1667, 0.3934], ["Si", 0.5, 0.5, 0.3934], ["Si", 0.6667, 0.8333, 0.3934], ["Si", 0.5, 1.0, 0.3934], ["Si", 0.6667, 0.3333, 0.3934], ["Si", 0.8333, 0.6667, 0.3934], ["Si", 0.8333, 0.1667, 0.3934], ["C", 0.1667, 0.6667, 0.3791], ["C", 0.3333, 0.0, 0.3791], ["C", 0.1667, 0.1667, 0.3791], ["C", 0.3333, 0.5, 0.3791], ["C", 0.5, 0.8333, 0.3791], ["C", 0.5, 0.3333, 0.3791], ["C", 0.6667, 0.6667, 0.3791], ["C", 0.8333, 0.0, 0.3791], ["C", 0.6667, 0.1667, 0.3791], ["C", 0.8333, 0.5, 0.3791], ["C", 0.0, 0.8333, 0.3791], ["C", 0.0, 0.3333, 0.3791], ["H", 0.1667, 0.6667, 0.3548], ["H", 0.3333, 0.0, 0.3548], ["H", 0.1667, 0.1667, 0.3548], ["H", 0.3333, 0.5, 0.3548], ["H", 0.5, 0.8333, 0.3548], ["H", 0.5, 0.3333, 0.3548], ["H", 0.6667, 0.6667, 0.3548], ["H", 0.8333, 0.0, 0.3548], ["H", 0.6667, 0.1667, 0.3548], ["H", 0.8333, 0.5, 0.3548], ["H", 0.0, 0.8333, 0.3548], ["H", 0.0, 0.3333, 0.3548], ["Si", 0.9971, 0.4961, 0.9996], ["Si", 0.165, 0.8287, 0.9998], ["Si", 1.0, 0.9939, 0.9995], ["Si", 0.1652, 0.3328, 0.999], ["Si", 0.335, 0.6625, 0.001], ["Si", 0.3372, 0.1638, 0.9965], ["Si", 0.4968, 0.4978, 0.0007], ["Si", 0.6654, 0.8314, 0.0006], ["Si", 0.5012, 0.0005, 0.9984], ["Si", 0.6656, 0.3345, 0.9998], ["Si", 0.8318, 0.6654, 0.002], ["Si", 0.8366, 0.1657, 0.0007], ["C", 0.1665, 0.6627, 0.0135], ["C", 0.3334, 0.9977, 0.013], ["C", 0.1679, 0.1643, 0.0114], ["C", 0.3316, 0.4956, 0.0153], ["C", 0.5001, 0.8339, 0.0138], ["C", 0.4985, 0.3314, 0.0137], ["C", 0.6641, 0.6649, 0.0147], ["C", 0.834, 0.9974, 0.014], ["C", 0.6683, 0.1675, 0.0131], ["C", 0.8323, 0.4986, 0.0145], ["C", 0.9997, 0.8309, 0.015], ["C", 0.0001, 0.3318, 0.0146], ["Si", 0.1665, 0.6657, 0.0567], ["Si", 0.3334, 0.9998, 0.0563], ["Si", 0.1674, 0.1662, 0.0559], ["Si", 0.3327, 0.4986, 0.0575], ["Si", 0.4998, 0.8338, 0.0569], ["Si", 0.4992, 0.3325, 0.0567], ["Si", 0.6658, 0.6663, 0.0574], ["Si", 0.8336, 0.9994, 0.057], ["Si", 0.6669, 0.167, 0.0566], ["Si", 0.833, 0.4993, 0.0572], ["Si", 0.0001, 0.8332, 0.0574], ["Si", 0.0003, 0.3332, 0.0571], ["C", 0.1667, 0.5, 0.0713], ["C", 0.3333, 0.8333, 0.0713], ["C", 0.1667, 1.0, 0.0713], ["C", 0.3333, 0.3333, 0.0713], ["C", 0.5, 0.6667, 0.0713], ["C", 0.5, 0.1667, 0.0713], ["C", 0.6667, 0.5, 0.0713], ["C", 0.8333, 0.8333, 0.0713], ["C", 0.6667, 1.0, 0.0713], ["C", 0.8333, 0.3333, 0.0713], ["C", 0.0, 0.6667, 0.0713], ["C", 0.0, 0.1667, 0.0713], ["Si", 0.1667, 0.5, 0.1143], ["Si", 0.3333, 0.8333, 0.1143], ["Si", 0.1667, 1.0, 0.1143], ["Si", 0.3333, 0.3333, 0.1143], ["Si", 0.5, 0.6667, 0.1143], ["Si", 0.5, 0.1667, 0.1143], ["Si", 0.6667, 0.5, 0.1143], ["Si", 0.8333, 0.8333, 0.1143], ["Si", 0.6667, 1.0, 0.1143], ["Si", 0.8333, 0.3333, 0.1143], ["Si", 0.0, 0.6667, 0.1143], ["Si", 0.0, 0.1667, 0.1143], ["C", 0.1667, 0.6667, 0.1286], ["C", 0.3333, 0.0, 0.1286], ["C", 0.1667, 0.1667, 0.1286], ["C", 0.3333, 0.5, 0.1286], ["C", 0.5, 0.8333, 0.1286], ["C", 0.5, 0.3333, 0.1286], ["C", 0.6667, 0.6667, 0.1286], ["C", 0.8333, 0.0, 0.1286], ["C", 0.6667, 0.1667, 0.1286], ["C", 0.8333, 0.5, 0.1286], ["C", 0.0, 0.8333, 0.1286], ["C", 0.0, 0.3333, 0.1286], ["Si", 0.1667, 0.6667, 0.1715], ["Si", 0.3333, 0.0, 0.1715], ["Si", 0.1667, 0.1667, 0.1715], ["Si", 0.3333, 0.5, 0.1715], ["Si", 0.5, 0.8333, 0.1715], ["Si", 0.5, 0.3333, 0.1715], ["Si", 0.6667, 0.6667, 0.1715], ["Si", 0.8333, 0.0, 0.1715], ["Si", 0.6667, 0.1667, 0.1715], ["Si", 0.8333, 0.5, 0.1715], ["Si", 0.0, 0.8333, 0.1715], ["Si", 0.0, 0.3333, 0.1715], ["C", 1.0, 0.5, 0.1856], ["C", 0.1667, 0.8333, 0.1856], ["C", 0.0, 0.0, 0.1856], ["C", 0.1667, 0.3333, 0.1856], ["C", 0.3333, 0.6667, 0.1856], ["C", 0.3333, 0.1667, 0.1856], ["C", 0.5, 0.5, 0.1856], ["C", 0.6667, 0.8333, 0.1856], ["C", 0.5, 1.0, 0.1856], ["C", 0.6667, 0.3333, 0.1856], ["C", 0.8333, 0.6667, 0.1856], ["C", 0.8333, 0.1667, 0.1856], ["Si", 1.0, 0.5, 0.2286], ["Si", 0.1667, 0.8333, 0.2286], ["Si", 0.0, 0.0, 0.2286], ["Si", 0.1667, 0.3333, 0.2286], ["Si", 0.3333, 0.6667, 0.2286], ["Si", 0.3333, 0.1667, 0.2286], ["Si", 0.5, 0.5, 0.2286], ["Si", 0.6667, 0.8333, 0.2286], ["Si", 0.5, 1.0, 0.2286], ["Si", 0.6667, 0.3333, 0.2286], ["Si", 0.8333, 0.6667, 0.2286], ["Si", 0.8333, 0.1667, 0.2286], ["C", 0.1667, 0.6667, 0.2429], ["C", 0.3333, 0.0, 0.2429], ["C", 0.1667, 0.1667, 0.2429], ["C", 0.3333, 0.5, 0.2429], ["C", 0.5, 0.8333, 0.2429], ["C", 0.5, 0.3333, 0.2429], ["C", 0.6667, 0.6667, 0.2429], ["C", 0.8333, 0.0, 0.2429], ["C", 0.6667, 0.1667, 0.2429], ["C", 0.8333, 0.5, 0.2429], ["C", 0.0, 0.8333, 0.2429], ["C", 0.0, 0.3333, 0.2429], ["H", 0.1667, 0.6667, 0.2672], ["H", 0.3333, 0.0, 0.2672], ["H", 0.1667, 0.1667, 0.2672], ["H", 0.3333, 0.5, 0.2672], ["H", 0.5, 0.8333, 0.2672], ["H", 0.5, 0.3333, 0.2672], ["H", 0.6667, 0.6667, 0.2672], ["H", 0.8333, 0.0, 0.2672], ["H", 0.6667, 0.1667, 0.2672], ["H", 0.8333, 0.5, 0.2672], ["H", 0.0, 0.8333, 0.2672], ["H", 0.0, 0.3333, 0.2672], ["O", 0.0489, 0.8488, 0.8185], ["Hf", 0.5143, 0.1586, 0.9314], ["O", 0.7301, 0.2464, 0.9136], ["O", 0.1613, 0.334, 0.7731], ["O", 0.7469, 0.9519, 0.8516], ["Hf", 0.7398, 0.2813, 0.8155], ["O", 0.4299, 0.4325, 0.7171], ["O", 0.145, 0.8168, 0.9636], ["O", 0.6627, 0.0426, 0.7167], ["Hf", 0.4496, 0.7545, 0.7723], ["O", 0.6477, 0.9286, 0.9097], ["O", 0.4966, 0.2047, 0.7117], ["Hf", 0.2897, 0.0127, 0.6881], ["O", 0.5203, 0.9687, 0.7642], ["Be", 0.3579, 0.6361, 0.8374], ["O", 0.7528, 0.6833, 0.8571], ["O", 0.2746, 0.6467, 0.8644], ["Be", 0.4714, 0.9479, 0.826], ["Be", 0.3128, 0.4784, 0.949], ["O", 0.6809, 0.6686, 0.706], ["O", 0.476, 0.7613, 0.7256], ["O", 0.6556, 0.4946, 0.7459], ["Hf", 0.7722, 0.731, 0.7549], ["O", 0.9498, 0.7256, 0.7598], ["Be", 0.742, 0.7467, 0.6759], ["O", 0.6823, 0.8609, 0.78], ["O", 0.4646, 0.5621, 0.7737], ["Hf", 0.0561, 0.4871, 0.8545], ["O", 0.354, 0.9284, 0.7217], ["O", 0.4772, 0.5816, 0.8382], ["O", 0.4764, 0.0386, 0.8919], ["O", 0.156, 0.8935, 0.9022], ["Hf", 0.2867, 0.8577, 0.8799], ["O", 0.089, 0.8496, 0.7059], ["Hf", 0.5561, 0.4532, 0.8627], ["O", 0.0262, 0.9948, 0.6592], ["O", 0.17, 0.3524, 0.962], ["Hf", 0.6673, 0.7832, 0.8268], ["O", 0.8747, 0.9418, 0.7401], ["O", 0.5864, 0.2339, 0.7848], ["O", 0.1658, 0.8503, 0.6562], ["Hf", 0.0037, 0.4137, 0.6999], ["O", 0.825, 0.1876, 0.6604], ["Be", 0.2517, 0.5878, 0.9007], ["O", 0.3427, 0.526, 0.9151], ["Hf", 0.8977, 0.6591, 0.8277], ["O", 0.6566, 0.3431, 0.9617], ["Hf", 0.4339, 0.1228, 0.7577], ["Hf", 0.8354, 0.9933, 0.9338], ["Hf", 0.9318, 0.332, 0.9302], ["O", 0.2058, 0.4869, 0.819], ["O", 0.4917, 0.5022, 0.9627], ["O", 0.911, 0.1577, 0.9047], ["Hf", 0.7968, 0.0636, 0.7516], ["O", 0.3347, 0.7581, 0.9129], ["O", 0.9859, 0.971, 0.9618], ["Be", 0.0191, 0.8361, 0.6725], ["O", 0.666, 0.8345, 0.9628], ["O", 0.8684, 0.288, 0.8531], ["Hf", 0.1367, 0.7758, 0.7446], ["O", 0.8844, 0.8736, 0.9078], ["O", 0.2345, 0.6778, 0.7729], ["O", 0.6607, 0.8137, 0.6607], ["O", 0.5148, 0.0157, 0.9612], ["O", 0.3536, 0.6456, 0.9647], ["Hf", 0.7148, 0.0943, 0.8775], ["Hf", 0.6218, 0.4408, 0.7011], ["O", 0.1465, 0.2925, 0.6595], ["O", 0.3895, 0.3134, 0.837], ["O", 0.9821, 0.24, 0.7251], ["O", 0.0152, 0.5049, 0.66], ["O", 0.8551, 0.7095, 0.66], ["O", 0.5439, 0.3539, 0.9032], ["O", 0.7522, 0.6838, 0.7999], ["Be", 0.4932, 0.4481, 0.7524], ["O", 0.9775, 0.4775, 0.9629], ["Be", 0.1582, 0.1576, 0.6703], ["O", 0.0266, 0.6485, 0.8603], ["Be", 0.501, 0.9238, 0.7277], ["O", 0.8644, 0.2437, 0.7813], ["O", 0.9477, 0.4959, 0.809], ["Hf", 0.3359, 0.4011, 0.8043], ["O", 0.6967, 0.425, 0.8384], ["Hf", 0.4377, 0.6124, 0.6927], ["O", 0.3455, 0.6635, 0.66], ["O", 0.3681, 0.2849, 0.7649], ["Be", 0.7814, 0.7217, 0.8928], ["Hf", 0.6631, 0.1764, 0.6849], ["O", 0.3134, 0.1653, 0.6562], ["O", 0.61, 0.0882, 0.8353], ["Hf", 0.0018, 0.8044, 0.933], ["Hf", 0.6614, 0.513, 0.9351], ["O", 0.3202, 0.9218, 0.8335], ["O", 0.8536, 0.1636, 0.9632], ["O", 0.6474, 0.3388, 0.6591], ["O", 0.7894, 0.3672, 0.7062], ["O", 0.4668, 0.7935, 0.8196], ["O", 0.3626, 0.1639, 0.9597], ["O", 0.1986, 0.1368, 0.7054], ["O", 0.4809, 0.0223, 0.6602], ["O", 0.6175, 0.6437, 0.907], ["Hf", 0.0595, 0.4528, 0.777], ["Hf", 0.208, 0.2964, 0.7301], ["O", 0.5125, 0.5053, 0.6612], ["O", 0.8223, 0.6626, 0.9648], ["O", 0.0383, 0.5411, 0.7364], ["O", 0.2479, 0.9561, 0.775], ["Hf", 0.4985, 0.7339, 0.929], ["Be", 0.2059, 0.9158, 0.8105], ["O", 0.8446, 0.6212, 0.9098], ["O", 0.2261, 0.4765, 0.709], ["O", 0.0781, 0.4695, 0.8997]]}, "definitions": "The barrier for holes is the channel's valence edge less the insulator's, and that for electrons is the insulator's conduction edge less the channel's. By our own rule, the glass's valence edge passes over one filled level for every 20 anions, which in oxides usually puts it 0.2 to 0.7 eV under the highest, and with nitrogen can put it further. Its conduction edge passes over up to as many empty levels that are spread over fewer than ten atoms.", "run_times": ["r²SCAN and HSE06 on the channel's crystal (8 atoms): 8 s on 16 vCPUs (Intel Xeon).", "melt, quench and vibrations of the glass with PET-MAD, 6 runs (108 atoms): 2,581 to 4,138 s each on 4 vCPUs (AMD EPYC).", "r²SCAN relaxation of the glass in the DFT code, 6 runs (108 atoms): 266 to 972 s each on 16 vCPUs (Intel Xeon).", "levels of the glass in the DFT code, once with HSE06 and twice with dielectric-dependent PBE0, 6 runs (108 atoms): 531 to 911 s each on 16 vCPUs (Intel Xeon).", "melt and quench of the insulator on the channel with PET-MAD, 10 runs (280 atoms): 1,259 to 2,090 s each on 16 vCPUs (AMD EPYC).", "r²SCAN relaxation of the stack in the DFT code, 10 runs (376 atoms): 280 to 562 s each on 16 vCPUs (Intel Xeon)."]}